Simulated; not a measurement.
{"formula": "BaAg2MgV2O8", "space_group": "P-3", "property": "infrared spectrum", "method": {"name": "r²SCAN, from the harmonic vibrations at Γ and the Born charges", "program": "dft", "known_error": "In our tests of r²SCAN on 200 measured infrared and Raman lines of 41 crystals, half of the frequencies were within 1.6% and nine in ten within 7%, soft ones worst, but no intensity was compared with a measurement."}, "notes": ["By symmetry, the optical modes are 6Ag + 6Eg, seen in Raman spectra alone; and 7Au + 7Eu, seen in infrared spectra alone.", "The lines are at their harmonic, transverse frequencies. Stability away from Γ wasn't calculated. Only some are described one by one, mostly the strongest. Intensities are areas, averaged over directions and for a mole of the formula as it's written. A relative one has the largest as 100, and is null where symmetry forbids the line. Brackets give the direction of the field that is absorbed. Only the main shares of the kinetic energy are given. A line with no motion named may still stretch bonds.", "The remaining notes are on the crystal's structure and ground state.", "r²SCAN puts Cu's and Ag's filled d levels too high, so such a compound's gap is typically 0.8 to 1.5 eV too narrow, and can close."], "values": {"infrared_active_lines": 14, "strongest_line_cm-1": 782, "its_intensity_km_per_mol": 4600, "total_intensity_km_per_mol": 9605, "highest_polar_longitudinal_frequency_cm-1": 930, "lines": [{"frequency_cm-1": 51, "symmetry": "Eu (⊥ c)", "relative_intensity": 3, "raman_active": false, "kinetic_energy": "Ba 60%, O 31%"}, {"frequency_cm-1": 132, "symmetry": "Au (∥ c)", "relative_intensity": 5, "raman_active": false, "kinetic_energy": "Ba 50%, O 29%, V 17%"}, {"frequency_cm-1": 283, "symmetry": "Eu (⊥ c)", "relative_intensity": 18, "raman_active": false, "kinetic_energy": "Mg 64%, O 35%"}, {"frequency_cm-1": 349, "symmetry": "Eu (⊥ c)", "relative_intensity": 11, "raman_active": false, "kinetic_energy": "O 74%, Mg 16%", "motion": "bends VO₄ groups"}, {"frequency_cm-1": 397, "symmetry": "Au (∥ c)", "relative_intensity": 14, "raman_active": false, "kinetic_energy": "O 46%, Mg 46%", "motion": "stretches Mg–O"}, {"frequency_cm-1": 409, "symmetry": "Eu (⊥ c)", "relative_intensity": 7, "raman_active": false, "kinetic_energy": "O 71%, V 18%", "motion": "bends VO₄ groups"}, {"frequency_cm-1": 782, "symmetry": "Eu (⊥ c)", "relative_intensity": 100, "raman_active": false, "kinetic_energy": "O 68%, V 32%", "motion": "stretches V–O antisymmetrically"}, {"frequency_cm-1": 822, "symmetry": "Au (∥ c)", "relative_intensity": 27, "raman_active": false, "kinetic_energy": "O 84%, V 16%", "motion": "stretches V–O"}, {"frequency_cm-1": 875, "symmetry": "Au (∥ c)", "relative_intensity": 18, "raman_active": false, "kinetic_energy": "O 85%", "motion": "stretches V–O"}, {"frequency_cm-1": 877, "symmetry": "Ag", "relative_intensity": null, "raman_active": true, "kinetic_energy": "O 72%, V 28%", "motion": "stretches V–O antisymmetrically"}], "all_absorbing_lines_cm-1": [51, 85, 100, 132, 155, 268, 283, 323, 349, 397, 409, 782, 822, 875], "their_relative_intensities": [3, 0, 0, 5, 5, 0, 18, 0, 11, 14, 7, 100, 27, 18]}, "structure": {"cell": {"a": 5.509, "c": 7.215}, "sites": [["Ag", "2d", "1/3", "2/3", 0.3174], ["Ba", "1a", 0, 0, 0], ["Mg", "1b", 0, 0, 0.5], ["V", "2d", "1/3", "2/3", 0.7489], ["O", "2d", "1/3", "2/3", 0.9815], ["O", "6g", 0.0897, 0.3332, 0.6757]], "relaxed_in": "r²SCAN", "starting_structure": "a calculated one from the Materials Cloud three-dimensional crystals database, as copied in the data set Massive Atomic Diversity"}, "ground_state": {"method": "r²SCAN", "program": "dft", "energy_above_hull_meV_per_atom": 0, "magnetic_order": "none"}, "notes_on_the_results": {"notes": ["The Born charges, as means over directions and each element's atoms, are 1.24 for Ag, 2.76 for Ba, 2.78 for Mg, 3.70 for V and −1.93 for O."]}, "run_times": {"this_property": ["r²SCAN DFPT Γ-point phonons, permittivity and Born charges with their ground state (14 atoms, 4×4×4 k-mesh, 4×4×4 k-mesh for the field's response in a reduced basis): 6.3 min on 16 vCPUs (Intel Xeon)."]}}